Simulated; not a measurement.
{"formula": "Gd", "space_group": "P6_3/mmc", "property": "the elastic constants, and the bulk, shear and Young's moduli", "method": {"name": "small strains, starting from the crystal as relaxed in BEEF-vdW", "program": "VASP 6.6.1", "run_in": "BEEF-vdW", "as_run": ["VASP strained the relaxed crystal, in BEEF-vdW."], "in_general": "The cell is strained slightly along each independent direction, its atoms are relaxed, and the elastic constants are read from the stresses, in the ground state's own method and magnetic order. The moduli are Hill's means for a dense polycrystal at 0 K. They say how a perfect crystal gives at first, and nothing of when it yields or breaks. Our DFT code, VASP or ABINIT gives the forces and stresses, and our own scripts fit the constants to them. Outside our DFT code they also relax the atoms, and they correct VASP's stress for its cutoff."}, "notes": ["VASP strained the relaxed crystal, in BEEF-vdW."], "structure": {"cell": {"a": 3.646, "c": 5.858}, "sites": [["Gd", "2c", "1/3", "2/3", 0.25]], "relaxed_in": "BEEF-vdW", "starting_structure": "a measured one from the Crystallography Open Database"}, "values": {"bulk_modulus_in_GPa": 33, "shear_modulus_in_GPa": 21, "Young's_modulus_in_GPa": 53}, "notes_on_the_results": {"notes": ["Elastic constants in GPa (atoms relaxed under strains of about 2%, x along a and y in the plane of a and b): C₁₁ = 65.1, C₁₂ = 22.3, C₁₃ = 15.0, C₃₃ = 64.8, C₄₄ = 19.0.", "A polycrystal, by Hill's mean: bulk modulus 33.3 GPa, shear modulus 21.3 GPa, Young's modulus 52.6 GPa, Poisson's ratio 0.24."]}, "run_times": {"this_calculation": ["The learned potential PET-OMat, finite-difference Hessian to precondition DFT's relaxation, 5 runs (2 atoms): 1 to 10 s each on 4 vCPUs (AMD EPYC), summing to 23 s.", "VASP, BEEF-vdW relaxation in a fixed cell for the elastic constants, 5 runs (2 atoms, 6,776 k-points, spin-polarised): from 2.9 min (1 step) to 36 min (3 steps) on 16 vCPUs, summing to 71 min.", "Together these used 19 vCPU-hours."]}}